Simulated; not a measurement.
{"formula": "KErO2", "space_group": "R-3m", "property": "point defect", "of": {"defect": "Mg on Er's site"}, "method": {"name": "r²SCAN supercell at one k-point, searched from several starting structures in PBEsol, corrected for its size, and set against HSE06's band edges", "program": "VASP 6.6.1, with our DFT code for the band edges and the permittivity, and pydefect 0.10.1 for the correction", "known_error": "Twenty-four acceptors' levels were 0.26 eV from measured ones on average, and mostly too deep, and localised holes were up to 0.8 eV too deep; formation energies were 0.5 eV off for Schottky and Frenkel pairs, nearly all in halides, and a like calculation of neutral oxygen vacancies was 0.8 eV off."}, "notes": ["Charges from +3 to −1 were calculated, in a supercell of 64 atoms whose images lie 10.0 Å apart. There, at one mean-value k-point, away from Γ, VASP relaxed 14 defect structures with PBEsol, and then, with r²SCAN, the best at each charge that the defect held. A relaxation stops, often at its first step in the second functional, once it is predicted to gain under 4 meV more in the first or 8 meV in the second, and that gain is counted. One that runs out of steps may have up to 50 meV left. The size correction (after Kumagai and Oba) uses a static permittivity of 8.4 to 15.4 by axis.", "Aligned by the mean electrostatic potential, HSE06's valence-band top lies 0.72 eV below r²SCAN's, and its conduction-band bottom 0.32 eV above r²SCAN's, whose gap is 4.60 eV with the supercell's settings. The 4f electrons of Er are held in the core, so any band edge, level or trapping that they would bring is left out. Unless it is said below, a deep level stays put while those edges move, so its depth changes by that edge's shift.", "This Mg has no valence electron left to give once the defect's charge is −1, so at +1 the further holes are on the host's atoms. Only the nearest neighbours are listed, so longer bonds may be left out. HSE06 often makes so wide a gap too narrow, by a few tenths of an eV or, in the widest, by over 2 eV, so levels may lie further from one edge or both than is given, and one just inside the true gap may be missed. The edges' error also passes into the formation energies of charged states, and of those with a shallow or localised carrier.", "The remaining notes are on the crystal's structure and ground state.", "Er is calculated as trivalent, with its 4f electrons held in the core, so their moment and levels are left out. Its PAW file is pslibrary's, regenerated with an added f projector that was set by agreement with VASP.", "The gap in r²SCAN is usually too narrow, but the 4f levels that are left out, above all Pr's and Tb's, can really lie inside a wide gap, and make the real one narrower still."], "caution": "Some of these results are doubtful; see the notes after them.", "values": {"host_band_gap_eV": 5.64, "stable_charges": [1, 0, -1], "transition_levels": [{"charges": "+1/0", "above_valence_band_eV": null, "below_conduction_band_eV": null}, {"charges": "0/-1", "above_valence_band_eV": 1.22, "below_conduction_band_eV": 4.42, "kind": "hole localised at the defect"}], "formation_energy_with_fermi_level_at_valence_band_top_eV": {"+1": 1.23, "0": 1.36, "-1": 2.58}, "formation_energy_with_fermi_level_in_mid_gap_eV": -0.24, "growth_for_these_energies": {"favours_the_defect": "most", "chemical_potentials_from_elements_at_0_K_eV": {"Mg": -4.85, "Er": -8.85}, "in_equilibrium_with": ["solid K₂O₂ from the Materials Project", "solid MgO from the Materials Project"]}, "unpaired_electrons_outside_4f_shells": {"+1": 0, "0": 1, "-1": 0}, "capture_of_a_carrier": {"charge_before": 0, "captures": "electron", "zero_phonon_line_eV": 4.42, "relaxation_energy_eV": 1.27, "mean_phonon_energy_meV": 46, "huang_rhys_factor": 27.8, "classical_barrier_to_nonradiative_capture_eV": 1.96, "emission_peak_if_radiative_eV": 3.15, "emission_width_at_300_K_eV": 0.67}}, "structure": {"cell": {"a": 3.409, "c": 18.545}, "sites": [["K", "3a", 0, 0, 0], ["Er", "3b", 0, 0, 0.5], ["O", "6c", 0, 0, 0.2282]], "relaxed_in": "r²SCAN", "starting_structure": "a calculated one from the Materials Project"}, "ground_state": {"method": "r²SCAN", "program": "our DFT code", "energy_above_hull_meV_per_atom": 0, "magnetic_order_without_4f_moments": "none"}, "notes_on_the_results": {"notes": ["The level (+1/0) isn't settled, since if the localised hole comes out too deep, it comes out too near the valence band. The crossing (+1/−1) doesn't depend on that, and lies 0.67 eV above the valence-band top. At the level (0/−1) the hole is localised on a pair of O that were 3.00 Å apart. Its energy is taken from the orbital that it empties, in the distorted cell with that orbital filled, since r²SCAN would spread it out, and moves with the valence-band top from r²SCAN to HSE06.", "At a charge of −1, it has 6 O at 2.27 Å, where Er had 6 O at 2.27 Å. At a charge of +1, it has 6 O at 2.04 to 2.33 Å, where Er had 6 O at 2.27 Å, and lies 0.4 Å off the site, and 2 O atoms have moved 0.7 Å towards the defect's site, and two O have formed a bond of 1.56 Å. At a charge of 0 the defect has the localised hole. It is shared by two O, which close from 3.00 to 2.62 Å and hold 41% of its orbital each.", "At a charge of 0 the defect can capture an electron from the conduction-band bottom, which frees 4.42 eV. The atoms then move, by 3.0 amu^½ Å in mass-weighted distance, and give 1.27 eV to phonons, so the emission peaks at 3.15 eV. Of that relaxation, 0.43 eV is the correction for the cell's size, mostly for the ions' polarisation beyond it. The motion and its forces are only those within the cell. By the forces that set off that motion, the phonons' mean energy is 46 meV, and so the Huang–Rhys factor is 28. That makes the band 0.57 eV wide at half its height in the cold, and 0.67 eV at 300 K. The two states' parabolas cross 2.0 eV up, which is the classical barrier to capture without light. Any error in HSE06's gap passes into these energies. Stiff modes rule the phonons' mean energy, so the Huang–Rhys factor is a lower bound. In our tests in GaN, this method's emission peaks were 0.15 to 0.9 eV too low.", "By this method a hole also traps itself in the perfect crystal, by 0.51 eV, so no more than the rest of its depth binds it to the defect.", "These numbers aren't settled, and are only for information. Counted from the valence-band top, the runs put the level (+1/0) at 0.13 eV.", "O₂ is taken as no richer than at 1000 K and 1 bar, and all else is at 0 K. With the Fermi level less than 3.06 eV below the conduction-band bottom its energy is below zero, so it would form until it had pushed the Fermi level back.", "The remaining notes are on the crystal's structure and ground state.", "Learned potentials relaxed some other structures of this formula and put them higher, and DFT didn't calculate them, so one may still be lower."]}, "run_times": {"this_property": ["Our DFT code, r²SCAN single point (4 atoms, 196 k-points): 5 s on 4 vCPUs (AMD EPYC).", "Our DFT code, HSE06 single point with band energies (4 atoms, 100 k-points, bands at 1 k-point): 14 s on 16 vCPUs (AMD EPYC).", "Our DFT code, r²SCAN single point with band energies (4 atoms, 432 k-points, bands at 4 k-points): 6 s on 4 vCPUs (AMD EPYC).", "Our DFT code, r²SCAN DFPT Γ-point phonons, permittivity and Born charges with their ground state (4 atoms, 196 k-points, 256-point k-mesh for the field's response in a reduced basis, 480-point k-mesh for the sum of the electric susceptibility): 1.8 min on 4 vCPUs (AMD EPYC).", "pydefect, finite-size charge corrections, 22 runs: 2 to 4 s each on 4 vCPUs (AMD EPYC), summing to 56 s.", "Its runs, timed or not, include those on the perfect crystal, and any on an element, but not those behind its hull of competing phases."]}}